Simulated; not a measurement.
{"formula": "Li4CoAlO6", "space_group": "C2", "property": "Bader charges", "method": {"name": "r²SCAN+U (U = 2.3 eV on Co), with Bader's analysis of the density", "program": "our DFT code", "known_error": "In our tests on over 100 crystals, our DFT code's and VASP's mean charges of an element differed by 0.01 e in the median, and by about 0.3 e at most, in perchlorates, where our DFT code's match a calculation with all the electrons."}, "notes": ["A Bader charge is not an oxidation state: in a salt it's usually smaller, and in an alloy it also counts how the atoms share the space.", "Our own script averages the atoms' charges, and gives any maximum of the density on a bond between two like atoms of a non-metal or metalloid to those atoms.", "The remaining notes are on the crystal's structure and ground state.", "In our tests on oxides, the gap in r²SCAN with a U missed measured ones by 0.5 eV on average, and was about as often too wide as too narrow.", "r²SCAN+U can choose the wrong magnetic order, or give one to a crystal that really has none."], "values": {"mean_charges_e": {"Li": 0.9, "Co": 1.77, "Al": 2.58, "O": -1.32}, "mean_basin_volumes_Å3": {"Li": 2.8, "Co": 6.3, "Al": 3.1, "O": 12.7}}, "structure": {"cell": {"a": 4.87, "b": 8.443, "c": 4.975, "beta": 109.21}, "sites": [["Li", "2a", 0, 0, 0], ["Li", "2a", 0, 0.3223, 0], ["Li", "2a", 0, 0.6434, 0], ["Li", "2b", 0, 0.1593, 0.5], ["Co", "2b", 0, 0.4913, 0.5], ["Al", "2b", 0, 0.8243, 0.5], ["O", "4c", 0.2138, 0.6567, 0.7262], ["O", "4c", 0.2415, 0.479, 0.2805], ["O", "4c", 0.2477, 0.8405, 0.277]], "relaxed_in": "r²SCAN+U (U = 2.3 eV on Co)", "starting_structure": "a calculated one from the Open Quantum Materials Database"}, "ground_state": {"method": "r²SCAN+U", "program": "our DFT code", "energy_above_hull_meV_per_atom": 35, "magnetic_order": "antiferromagnetic"}, "run_times": {"this_property": ["Our DFT code, r²SCAN+U single point with Bader charges (24 atoms, 256 k-points, spin-polarised): 44 s on 16 vCPUs (Intel Xeon)."]}}